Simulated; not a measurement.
{"formula": "TlIO4", "space_group": "I4_1/a", "property": "phonon spectrum", "method": {"name": "harmonic phonons by finite displacements in r²SCAN", "program": "The DFT code for the forces and phonopy 4.13 for the interpolation, with our own scripts for the force constants and sums", "known_error": "In our tests of r²SCAN on insulators without moments, the highest optical frequency at Γ, without any longitudinal shift, was typically 1.3% from the measured one (91 crystals) and the entropy at 298 K 1.2% (62), with nine in ten within about 6 and 4%, but one soft polar mode was 30% too low."}, "notes": ["The force constants are from frozen waves at 4 distinct wavevectors, on a superlattice that is at least 11 Å across.", "The LO–TO splitting is from Born charges and ε∞ found by perturbation theory with r²SCAN.", "The optical frequencies at Γ are without the shift of the longitudinal modes.", "The sums over the modes are given whether or not the crystal survives to each temperature, and leave out anharmonicity and thermal expansion.", "An instability between the calculated wavevectors could be missed, as could a weak one to a uniform strain.", "The Debye temperature is that of a Debye spectrum with the same mean frequency, and can lie far from the usual one, which rests on the sound waves.", "The dispersion's lines are in the reciprocal axes of the conventional cell, and run from Γ up to the wave that doubles the primitive cell. A point with * is interpolated, which is least sure for the lowest branches, and can make a real mode imaginary. At ζ = 0 the longitudinal modes have their shift for that direction.", "Wavevectors q are in the reciprocal axes of the conventional cell.", "The vibrations are calculated without spin–orbit coupling, which can shift them with such heavy atoms.", "The remaining notes are on the crystal's structure and ground state.", "The gap in r²SCAN is typically 20 to 30% too narrow, by our tests."], "structure": {"origin_choice": 2, "cell": {"a": 5.906, "c": 12.682}, "sites": [["Tl", "4a", 0, 0.25, 0.125], ["I", "4b", 0, 0.25, 0.625], ["O", "16f", 0.1291, 0.0372, 0.7043]], "relaxed_in": "r²SCAN", "starting_structure": "a calculated one from the Materials Project"}, "values": {"has_imaginary_modes": false, "highest_frequency_cm-1": 856, "optical_frequencies_at_gamma_cm-1": [43, 44, 44, 59, 61, 61, 79, 86, 86, 87, 87, 122, 128, 135, 135, 240, 257, 270, 277, 282, 282, 294, 309, 309, 320, 780, 783, 813, 818, 818, 819, 819, 824], "highest_longitudinal_frequency_at_gamma_cm-1": 856, "frequencies_at_zone_boundary_cm-1": {"q = (0, 0, 1)": [28, 28, 36, 36, 53, 53, 61, 61, 68, 68, 69, 69, 114, 114, 114, 114, 121, 121, 252, 252, 281, 281, 290, 290, 308, 308, 311, 311, 783, 783, 814, 814, 823, 823, 836, 836], "q = (1/2, 1/2, 0)": [32, 32, 39, 39, 41, 41, 60, 60, 71, 71, 73, 73, 109, 109, 117, 117, 134, 134, 255, 255, 261, 261, 282, 282, 311, 311, 319, 319, 782, 782, 818, 818, 824, 824, 828, 828], "q = (1/2, 0, 1/2)": [32, 34, 38, 38, 42, 59, 61, 64, 67, 68, 75, 77, 101, 117, 119, 123, 134, 152, 248, 251, 260, 274, 284, 288, 296, 312, 320, 322, 782, 783, 812, 818, 818, 826, 828, 851]}, "dispersion_cm-1": {"(ζ, 0, 0)": {"ζ = 0": [0, 0, 0, 43, 44, 44, 59, 61, 79, 84, 86, 86, 87, 92, 122, 128, 135, 135, 240, 257, 270, 277, 282, 294, 309, 309, 309, 320, 780, 783, 813, 818, 818, 819, 824, 856], "ζ = 1/2*": [33, 34, 38, 40, 45, 56, 58, 64, 66, 72, 72, 81, 102, 118, 118, 130, 133, 145, 249, 251, 259, 273, 285, 288, 300, 310, 318, 323, 781, 783, 813, 816, 821, 824, 828, 850], "ζ = 1": [28, 28, 36, 36, 53, 53, 61, 61, 68, 68, 69, 69, 114, 114, 114, 114, 121, 121, 252, 252, 281, 281, 290, 290, 308, 308, 311, 311, 783, 783, 814, 814, 823, 823, 836, 836]}, "(ζ, ζ, 0)": {"ζ = 0": [0, 0, 0, 43, 44, 44, 59, 61, 79, 84, 86, 86, 87, 92, 122, 128, 135, 135, 240, 257, 270, 277, 282, 294, 309, 309, 309, 320, 780, 783, 813, 818, 818, 819, 824, 856], "ζ = 1/4*": [13, 28, 39, 39, 43, 46, 62, 64, 71, 73, 77, 83, 95, 107, 117, 131, 131, 148, 245, 252, 265, 269, 280, 288, 310, 312, 314, 321, 781, 783, 813, 819, 821, 824, 824, 848], "ζ = 1/2": [32, 32, 39, 39, 41, 41, 60, 60, 71, 71, 73, 73, 109, 109, 117, 117, 134, 134, 255, 255, 261, 261, 282, 282, 311, 311, 319, 319, 782, 782, 818, 818, 824, 824, 828, 828]}, "(0, 0, ζ)": {"ζ = 0": [0, 0, 0, 43, 44, 44, 61, 61, 79, 80, 86, 86, 87, 87, 122, 128, 135, 135, 256, 257, 270, 277, 282, 282, 309, 309, 311, 320, 780, 783, 818, 818, 819, 819, 824, 847], "ζ = 1/2*": [22, 22, 28, 41, 41, 49, 62, 62, 70, 70, 74, 78, 103, 103, 116, 123, 132, 132, 248, 262, 276, 281, 281, 286, 308, 310, 310, 316, 782, 783, 815, 815, 822, 822, 829, 844], "ζ = 1": [28, 28, 36, 36, 53, 53, 61, 61, 68, 68, 69, 69, 114, 114, 114, 114, 121, 121, 252, 252, 281, 281, 290, 290, 308, 308, 311, 311, 783, 783, 814, 814, 823, 823, 836, 836]}}, "density_of_states": {"bin_width_cm-1": 50, "percent_of_modes": [15, 19, 16, 0, 2, 15, 11, 0, 0, 0, 0, 0, 0, 0, 0, 6, 16, 1]}, "mean_frequency_cm-1": 298, "mean_frequency_by_element_cm-1": {"Tl": 46, "I": 223, "O": 380}, "debye_temperature_of_the_mean_frequency_K": 573, "widest_gap_cm-1": 456, "branch_groups": [{"branches": 18, "range_cm-1": [0, 152], "kinetic_energy_percent": {"O": 44, "Tl": 33, "I": 23}}, {"branches": 10, "range_cm-1": [240, 324], "kinetic_energy_percent": {"O": 91}}, {"branches": 2, "range_cm-1": [780, 784], "kinetic_energy_percent": {"O": 100}}, {"branches": 6, "range_cm-1": [811, 856], "kinetic_energy_percent": {"O": 84, "I": 16}}], "zero_point_energy_meV_per_atom": 55.5, "vibrational_free_energy_meV_per_atom": {"50 K": 54, "100 K": 49, "200 K": 28, "298 K": -1, "600 K": -129, "1000 K": -353}, "vibrational_entropy_J_per_K_mol_atoms": {"50 K": 6.7, "100 K": 14.2, "200 K": 24.9, "298 K": 32.4, "600 K": 47.6, "1000 K": 59.7}, "isochoric_heat_capacity_J_per_K_mol_atoms": {"50 K": 8.6, "100 K": 13.1, "200 K": 17.6, "298 K": 20.0, "600 K": 23.2, "1000 K": 24.2}, "isochoric_specific_heat_at_298_K_J_per_g_K": 0.303, "mean_on_site_force_constant_N_per_m": {"Tl": 30, "I": 943, "O": 215}, "rms_displacement_along_one_axis_at_298_K_Å": {"Tl": 0.167, "I": 0.14, "O": 0.176}, "rms_displacement_along_one_axis_at_0_K_Å": {"Tl": 0.045, "I": 0.042, "O": 0.075}, "rms_displacement_by_axis_at_298_K_Å": {"Tl": {"c": 0.158, "perpendicular to c": 0.171}, "I": {"c": 0.14, "perpendicular to c": 0.14}, "O": {"c": 0.173, "perpendicular to c": 0.177}}}, "ground_state": {"method": "r²SCAN", "program": "dft", "energy_above_hull_meV_per_atom": 140, "magnetic_order": "none"}, "notes_on_the_results": {"notes": ["The zone's boundary is listed only where a wave doubles the cell. The softest mode there has 62% of its kinetic energy on Tl, 24% on I and 15% on O, and moves the atoms mostly perpendicular to c. Tl moves furthest."]}, "run_times": {"this_property": ["r²SCAN single point (12 atoms, 128 k-points): 16 s on 4 vCPUs (AMD EPYC).", "r²SCAN single point, 42 runs: from 8 s (12 atoms, 128 k-points) to 22 s (24 atoms, 64 k-points) on 16 vCPUs (AMD EPYC), summing to 11 min.", "r²SCAN DFPT permittivity and Born charges with their ground state (12 atoms, 75 k-points, further k-points of its own for the field's response): 14 s on 16 vCPUs (AMD EPYC).", "phonopy, phonon spectrum and thermal properties from given force constants (12 atoms): 10 s on 4 vCPUs (Intel Xeon).", "phonopy, phonon density of states from given force constants (12 atoms): 3 s on 4 vCPUs (AMD EPYC).", "phonopy, phonon dispersion from given force constants (12 atoms): 3 s on 4 vCPUs (Intel Xeon).", "Together these used 3.0 vCPU-hours."]}}